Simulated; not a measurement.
{"formula": "Y2S3", "space_group": "P2_1/m", "property": "relaxed structure and ground state", "method": {"name": "r²SCAN0", "program": "dft", "in_general": "The crystal is relaxed with density functional theory in a plane-wave PAW code, using r²SCAN0, a hybrid of r²SCAN with a quarter of exact exchange, with spin. DFT starts from a learned potential's guess (PET-MAD or PET-OMat) where that lies near the starting structure, and from the starting structure too where the guess goes far. A few collinear magnetic orders are tried wherever a moment survives, and the relaxation keeps the starting symmetry unless such an order lowers it. All this is at 0 K, for perfectly ordered crystals, without zero-point energy, spin–orbit coupling, a Hubbard U or long-range dispersion forces. Here r²SCAN relaxes each crystal first and searches its magnetic orders. r²SCAN0 then relaxes it again on a coarser k-mesh, and its energy is corrected to the usual mesh by the change that r²SCAN shows between the two. In HSE06, where we tested it, that leaves an error of about 2 meV per atom in an insulator, and up to 20 in a metal. Where both functionals give a crystal no moments and a gap of over 0.15 eV, and r²SCAN shows that the coarser mesh displaces its structure, that is corrected in the same way.", "caveats": ["r²SCAN0 is meant for wide gaps. In our tests, those that it put under 5 eV were 0.8 eV too wide on average."]}, "values": {"volume_Å3_per_atom": 23.81, "density_g_per_cm3": 3.82, "formation_energy_eV_per_atom": -2.507, "band_gap_eV": 3.33, "least_direct_gap_eV": 3.33, "magnetic_order": "none"}, "structure": {"cell": {"a": 10.186, "b": 4.03, "c": 17.602, "beta": 98.65}, "sites": [["Y", "2e", 0.0125, 0.25, 0.1009], ["Y", "2e", 0.3111, 0.25, 0.4799], ["Y", "2e", 0.313, 0.25, 0.7797], ["Y", "2e", 0.3755, 0.25, 0.07], ["Y", "2e", 0.6704, 0.25, 0.7183], ["Y", "2e", 0.9514, 0.25, 0.3853], ["S", "2e", 0.1322, 0.25, 0.969], ["S", "2e", 0.1819, 0.25, 0.3187], ["S", "2e", 0.2301, 0.25, 0.6275], ["S", "2e", 0.449, 0.25, 0.9248], ["S", "2e", 0.4921, 0.25, 0.2316], ["S", "2e", 0.5495, 0.25, 0.5755], ["S", "2e", 0.7902, 0.25, 0.8685], ["S", "2e", 0.8613, 0.25, 0.2176], ["S", "2e", 0.8843, 0.25, 0.5326]], "relaxed_in": "r²SCAN0", "starting_structure": "a measured one from the Crystallography Open Database", "before_relaxation": {"space_group": "P2_1/m", "cell": {"a": 10.174, "b": 4.011, "c": 17.523, "beta": 98.6}, "sites": [["Y", "2e", 0.0132, 0.25, 0.102], ["Y", "2e", 0.3111, 0.25, 0.4797], ["Y", "2e", 0.3131, 0.25, 0.7798], ["Y", "2e", 0.375, 0.25, 0.0699], ["Y", "2e", 0.6711, 0.25, 0.719], ["Y", "2e", 0.9507, 0.25, 0.3847], ["S", "2e", 0.1337, 0.25, 0.9683], ["S", "2e", 0.1794, 0.25, 0.3155], ["S", "2e", 0.2326, 0.25, 0.6269], ["S", "2e", 0.4486, 0.25, 0.9243], ["S", "2e", 0.4923, 0.25, 0.232], ["S", "2e", 0.5495, 0.25, 0.5758], ["S", "2e", 0.7891, 0.25, 0.8698], ["S", "2e", 0.8629, 0.25, 0.2183], ["S", "2e", 0.8847, 0.25, 0.5333]]}}, "measured": ["Measured at 293 K: a = 10.174 Å, b = 4.011 Å, c = 17.523 Å and β = 98.60° (European Journal of Solid State and Inorganic Chemistry 29, 1015, 1992; COD 4030479). The relaxed volume is 1.0% larger. In the measured cell, the relaxed fractional coordinates put every atom within 0.06 Å of its measured place."], "notes_on_the_results": {"notes": ["Relaxed Y₂S₃: space group P2_1/m, 30 atoms in the primitive cell, 23.81 Å³ per atom, 3.82 g/cm³", "Neighbours: Y1 and Y3 have 6 S at 2.68 to 2.86 Å [YS₆ octahedron, angles 77 to 109°]. Y2, Y4 and Y6 have 7 S at 2.69 to 2.96 Å. Y5 has 6 S at 2.63 to 2.83 Å [YS₆ octahedron, angles 84 to 99°]. S1, S2 and S3 have 4 Y at 2.65 to 2.94 Å. S4 and S6 have 4 Y at 2.63 to 2.77 Å. S5 and S7 have 5 Y at 2.74 to 2.94 Å. S8 has 4 Y (2 at 2.69, 1 at 2.75 and 1 at 2.96 Å). S9 has 5 Y (1 at 2.78, 2 at 2.82 and 2 at 2.87 Å). The shortest Y–Y distance is 3.79 Å.", "Formation energy: −2.507 eV per atom, from hcp Y (space group P6_3/mmc, antiferromagnetic in the lowest state that our search found in r²SCAN0, unlike the real metal) and orthorhombic S₈ (space group Fddd).", "Magnetism: no moments.", "r²SCAN had relaxed the crystal to 23.92 Å³ per atom.", "Band gap (r²SCAN0): 3.33 eV, direct, at Γ. On this structure r²SCAN's gap is 1.88 eV, and direct. r²SCAN0 is meant for wide gaps. In our tests, those that it put under 5 eV were 0.8 eV too wide on average."]}, "run_times": {"this_calculation": ["r²SCAN single point, 3 runs (30 atoms): from 14 s (16 k-points, spin-polarised) to 24 s (60 k-points) on 16 vCPUs (AMD EPYC), summing to 53 s.", "r²SCAN single point (30 atoms, 10 k-points): 31 s on 4 vCPUs (Intel Xeon).", "r²SCAN relaxation (30 atoms, 16 k-points, 6 steps): 13 s on 16 vCPUs (AMD EPYC).", "r²SCAN0 relaxation (30 atoms, 10 k-points, 4 steps): 78 s on 32 vCPUs (AMD EPYC).", "r²SCAN single point with band energies, 2 runs (30 atoms, 16 k-points): 10 s (bands at 5 k-points) and 42 s (bands at 52 k-points) on 16 vCPUs.", "r²SCAN0 single point (30 atoms, 18 k-points): 29 s on 32 vCPUs (AMD EPYC).", "Together these used 91 vCPU-minutes."]}}